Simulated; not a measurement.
{"series": "Exchange of hydroxide, oxide or water for Cl⁻, and a proton, to give Nb(V) with n × chloride, at a net charge of 0", "what_changes": "the number of ligands, n", "about": "These values are gathered from the members' own records, and the series may have further members that aren't given here. A pair of members is compared in the methods that have both. The methods disagree on it if two put it in opposite orders, each by more than any stated margin, and it's otherwise too close to tell if one is within that margin. Signs are counted likewise. A percentage is null where the mean size is within the margin. Agreement between methods doesn't show that they're right.", "quantities": [{"quantity": "log₁₀ K of exchange, with 12 outer waters", "methods_and_checks": ["Single points in def2-TZVPD and SMD water, with any CCSD(T) in a local approximation (DLPNO) and near its basis limit, on B3LYP-D4's structures and vibrations of the lowest forms that a learned potential proposed, at 25 °C. Any CCSD(T) has ωB97M-V's outer waters. All methods share their arrangements, which scatter by about 6 kJ/mol a solute, so small differences between members may be chance. We found too few measured constants of this sort to check it. As a rough guide, this is the check of our binding constants. Against 553 binding constants that were measured, or follow from measured constants, ωB97M-V's values with 12 outer waters were 2.5 powers of ten off on average (50% of their mean size), with a mean error of +1.8.", "The local approximation can err more for a metal's oxo ions than for other species. On seven such reactions it was within 0.04 eV of canonical CCSD(T) for four, and off by 1.0, 2.2 and 2.3 powers of ten for the rest, the last being for HMnO₄'s pKa with no outer waters, which it puts at −2.0 against the canonical −4.3 (about 50% off)."], "members": [{"member": "n = 1", "note": "[NbO(OH)₃(H₂O)₂] + Cl⁻ + H⁺ ⇌ [NbOCl(OH)₂(H₂O)₂] + H₂O.", "ωB97M-V": -0.7, "PBE0-D3(BJ)": -0.8, "r²SCAN-D4": -2.8, "CCSD(T)": 1.3}, {"member": "n = 2", "note": "[NbOCl(OH)₂(H₂O)₂] + Cl⁻ + H⁺ ⇌ [NbOCl₂(OH)(H₂O)₂] + H₂O.", "ωB97M-V": -1.2, "PBE0-D3(BJ)": -1.9, "r²SCAN-D4": -2.3, "CCSD(T)": 1.5}], "agreement": {"margin": 0.5, "all methods": {"on_each_member's_sign": {"agree": 0, "disagree": 2}, "on_each_pair's_order": {"agree": 0, "disagree": 0, "too_close_to_tell": 1}}, "PBE0-D3(BJ) against ωB97M-V": {"on_each_member's_sign": {"agree": 2, "disagree": 0}, "on_each_pair's_order": {"agree": 0, "disagree": 0, "too_close_to_tell": 1}, "mean_difference": -0.4, "mean_absolute_difference_as_percent_of_the_mean_size": 42.1, "mean_absolute_difference_in_changes_between_members_as_percent_of_their_mean_size": null}, "r²SCAN-D4 against ωB97M-V": {"on_each_member's_sign": {"agree": 2, "disagree": 0}, "on_each_pair's_order": {"agree": 0, "disagree": 0, "too_close_to_tell": 1}, "mean_difference": -1.6, "mean_absolute_difference_as_percent_of_the_mean_size": 168.4, "mean_absolute_difference_in_changes_between_members_as_percent_of_their_mean_size": null}, "CCSD(T) against ωB97M-V": {"on_each_member's_sign": {"agree": 0, "disagree": 2}, "on_each_pair's_order": {"agree": 0, "disagree": 0, "too_close_to_tell": 1}, "mean_difference": 2.35, "mean_absolute_difference_as_percent_of_the_mean_size": 247.4, "mean_absolute_difference_in_changes_between_members_as_percent_of_their_mean_size": null}}}, {"quantity": "log₁₀ K of exchange, with no outer waters", "methods_and_checks": ["Single points in def2-TZVPD and SMD water, with any CCSD(T) in a local approximation (DLPNO) and near its basis limit, on B3LYP-D4's structures and vibrations of the lowest forms that a learned potential proposed, at 25 °C. Each species' form was chosen by ωB97M-V, allowing for outer waters, and so needn't be its lowest without them, or in another method. We found too few measured constants of this sort to check it. As a rough guide, this is the check of our binding constants. Against 553 binding constants that were measured, or follow from measured constants, ωB97M-V's values with no outer waters were 9.3 powers of ten off on average (185% of their mean size), with a mean error of +9.3.", "The local approximation can err more for a metal's oxo ions than for other species. On seven such reactions it was within 0.04 eV of canonical CCSD(T) for four, and off by 1.0, 2.2 and 2.3 powers of ten for the rest, the last being for HMnO₄'s pKa with no outer waters, which it puts at −2.0 against the canonical −4.3 (about 50% off)."], "members": [{"member": "n = 1", "note": "[NbO(OH)₃(H₂O)₂] + Cl⁻ + H⁺ ⇌ [NbOCl(OH)₂(H₂O)₂] + H₂O.", "ωB97M-V": 6.7, "PBE0-D3(BJ)": 10.0, "r²SCAN-D4": 8.6, "LC-ωPBE-D3(BJ)": 10.1, "CCSD(T)": 10.4}, {"member": "n = 2", "note": "[NbOCl(OH)₂(H₂O)₂] + Cl⁻ + H⁺ ⇌ [NbOCl₂(OH)(H₂O)₂] + H₂O.", "ωB97M-V": 3.3, "PBE0-D3(BJ)": 6.9, "r²SCAN-D4": 5.5, "LC-ωPBE-D3(BJ)": 6.6, "CCSD(T)": 7.5}], "agreement": {"margin": 0.5, "all methods": {"on_each_member's_sign": {"agree": 2, "disagree": 0}, "on_each_pair's_order": {"agree": 1, "disagree": 0}}, "PBE0-D3(BJ) against ωB97M-V": {"on_each_member's_sign": {"agree": 2, "disagree": 0}, "on_each_pair's_order": {"agree": 1, "disagree": 0}, "mean_difference": 3.45, "mean_absolute_difference_as_percent_of_the_mean_size": 69.0, "mean_absolute_difference_in_changes_between_members_as_percent_of_their_mean_size": 8.8}, "r²SCAN-D4 against ωB97M-V": {"on_each_member's_sign": {"agree": 2, "disagree": 0}, "on_each_pair's_order": {"agree": 1, "disagree": 0}, "mean_difference": 2.05, "mean_absolute_difference_as_percent_of_the_mean_size": 41.0, "mean_absolute_difference_in_changes_between_members_as_percent_of_their_mean_size": 8.8}, "LC-ωPBE-D3(BJ) against ωB97M-V": {"on_each_member's_sign": {"agree": 2, "disagree": 0}, "on_each_pair's_order": {"agree": 1, "disagree": 0}, "mean_difference": 3.35, "mean_absolute_difference_as_percent_of_the_mean_size": 67.0, "mean_absolute_difference_in_changes_between_members_as_percent_of_their_mean_size": 2.9}, "CCSD(T) against ωB97M-V": {"on_each_member's_sign": {"agree": 2, "disagree": 0}, "on_each_pair's_order": {"agree": 1, "disagree": 0}, "mean_difference": 3.95, "mean_absolute_difference_as_percent_of_the_mean_size": 79.0, "mean_absolute_difference_in_changes_between_members_as_percent_of_their_mean_size": 14.7}}}, {"quantity": "the product's shortest bond from the centre to that ligand, in Å", "methods_and_checks": ["B3LYP-D4 in C-PCM water, with no outer waters. Each species' form was chosen by ωB97M-V, allowing for outer waters, and so needn't be its lowest without them, or in another method."], "members": [{"member": "n = 1", "note": "In [NbOCl(OH)₂(H₂O)₂].", "B3LYP-D4": 2.481}, {"member": "n = 2", "note": "In [NbOCl₂(OH)(H₂O)₂].", "B3LYP-D4": 2.419}]}]}